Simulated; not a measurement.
{"series": "Core levels of the products of the adsorption of the hydrogen halides on bare Ru(0001)", "what_changes": "the halogen", "about": "These values are gathered from the members' own records, and the series may have further members that aren't given here. A pair of members is compared in the methods that have both. The methods disagree on it if two put it in opposite orders, each by more than any stated margin, and it's otherwise too close to tell if one is within that margin. Signs are counted likewise. A percentage is null where the mean size is within the margin. Agreement between methods doesn't show that they're right.", "quantities": [{"quantity": "shift of the named atom's line from the free molecule's, in eV", "methods_and_checks": ["Plane-wave PAW DFT in VASP 6.6.1, as the difference of total energies with and without a core hole, corrected on a surface for the hole's periodic images. Each functional takes the same structure, which r²SCAN+rVV10 in our DFT code relaxed, mostly from a learned potential's proposal. Each element's binding energies are tied to one measured line, so the functionals' agreement on their size shows little, and it's their changes between members that test them. The runs have a frozen core, and on our test molecules r²SCAN's 2p shifts of Al, Si, P and S were on average 6 to 7% larger than all-electron PySCF's, by up to 0.6 eV, and some metals' were off by as large a share or more. A small shift whose initial- and final-state parts nearly cancel can be off by a larger one. A member with unlike atoms of an element gives the sort that its note names. Unless the quantity names an element, that atom can be of another element from one member to the next, as the one that binds comes first. Outside metals each face has its own zero, its vacuum level, so a change of binding energy between faces includes that of their potentials, and spectra wouldn't show it as it stands. Members can differ in their site and coverage, and their own records have the known errors."], "members": [{"member": "HCl", "note": "2p3/2 of Cl, bonded to 3 Ru of the surface; counted from free HCl's Cl bonded to H", "r²SCAN": -3.48, "RPBE": -3.59, "PBEsol": -3.24}, {"member": "HBr", "note": "3d5/2 of Br, bonded to 3 Ru of the surface; counted from free HBr's Br bonded to H", "r²SCAN": -3.01, "RPBE": -3.09, "PBEsol": -2.78}, {"member": "HI", "note": "3d5/2 of I, bonded to 3 Ru of the surface; counted from free HI's I bonded to H; its sort is unchecked against measurements", "r²SCAN": -2.6, "RPBE": -2.7, "PBEsol": -2.4}], "agreement": {"margin": 0.1, "all methods": {"on_each_member's_sign": {"agree": 3, "disagree": 0}, "on_each_pair's_order": {"agree": 3, "disagree": 0}}, "RPBE against r²SCAN": {"on_each_member's_sign": {"agree": 3, "disagree": 0}, "on_each_pair's_order": {"agree": 3, "disagree": 0}, "mean_difference": -0.0967, "mean_absolute_difference_as_percent_of_the_mean_size": 3.2, "mean_absolute_difference_in_changes_between_members_as_percent_of_their_mean_size": 3.4}, "PBEsol against r²SCAN": {"on_each_member's_sign": {"agree": 3, "disagree": 0}, "on_each_pair's_order": {"agree": 3, "disagree": 0}, "mean_difference": 0.223, "mean_absolute_difference_as_percent_of_the_mean_size": 7.4, "mean_absolute_difference_in_changes_between_members_as_percent_of_their_mean_size": 4.5}}}, {"quantity": "shift from the substrate's own line, of a surface atom that the species has changed, in eV", "methods_and_checks": ["Plane-wave PAW DFT in VASP 6.6.1, as the difference of total energies with and without a core hole, corrected on a surface for the hole's periodic images. Each functional takes the same structure, which r²SCAN+rVV10 in our DFT code relaxed, mostly from a learned potential's proposal. Each element's binding energies are tied to one measured line, so the functionals' agreement on their size shows little, and it's their changes between members that test them. The runs have a frozen core, and on our test molecules r²SCAN's 2p shifts of Al, Si, P and S were on average 6 to 7% larger than all-electron PySCF's, by up to 0.6 eV, and some metals' were off by as large a share or more. A small shift whose initial- and final-state parts nearly cancel can be off by a larger one. A member with unlike atoms of an element gives the sort that its note names. Unless the quantity names an element, that atom can be of another element from one member to the next, as the one that binds comes first. Outside metals each face has its own zero, its vacuum level, so a change of binding energy between faces includes that of their potentials, and spectra wouldn't show it as it stands. Members can differ in their site and coverage, and their own records have the known errors."], "members": [{"member": "HCl", "note": "3d5/2 of surface Ru bonded to 9 Ru, and to Cl of the species", "r²SCAN": -0.26, "RPBE": -0.25, "PBEsol": -0.22}, {"member": "HBr", "note": "3d5/2 of surface Ru bonded to 9 Ru, and to Br of the species", "r²SCAN": -0.33, "RPBE": -0.31, "PBEsol": -0.29}, {"member": "HI", "note": "3d5/2 of surface Ru bonded to 9 Ru, and to I of the species; its sort is unchecked against measurements", "r²SCAN": -0.3, "RPBE": -0.28, "PBEsol": -0.26}], "agreement": {"margin": 0.1, "all methods": {"on_each_member's_sign": {"agree": 3, "disagree": 0}, "on_each_pair's_order": {"agree": 0, "disagree": 0, "too_close_to_tell": 3}}, "RPBE against r²SCAN": {"on_each_member's_sign": {"agree": 3, "disagree": 0}, "on_each_pair's_order": {"agree": 0, "disagree": 0, "too_close_to_tell": 3}, "mean_difference": 0.0167, "mean_absolute_difference_as_percent_of_the_mean_size": 5.6, "mean_absolute_difference_in_changes_between_members_as_percent_of_their_mean_size": null}, "PBEsol against r²SCAN": {"on_each_member's_sign": {"agree": 3, "disagree": 0}, "on_each_pair's_order": {"agree": 0, "disagree": 0, "too_close_to_tell": 3}, "mean_difference": 0.04, "mean_absolute_difference_as_percent_of_the_mean_size": 13.5, "mean_absolute_difference_in_changes_between_members_as_percent_of_their_mean_size": null}}}]}